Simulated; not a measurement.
{"formula": "Ca3Ta4O12F2", "space_group": "R-3m", "property": "electronic permittivity and Born charges", "method": {"name": "HSE06 perturbation theory, with the ions held, on the structure from r²SCAN", "program": "dft", "known_error": "In our tests of HSE06 on 19 crystals without moments, the electronic permittivity was typically 2% from the measured one, and at worst 35% too low."}, "notes": ["The indices and the reflectance, at normal incidence, hold well below the gap and above the vibrations, and the polarisability is by Clausius and Mossotti's relation. A single permittivity is a mean over directions, and the single index and the reflectance follow from the mean electronic permittivity. The principal indices are listed lowest first, and the birefringence is their spread.", "Tensors have x along a and y in the plane of a and b, and a Born tensor is that of the atom at its site's listed position, with a row for each direction of the field. An element's sites are numbered in the structure's order.", "The structure's stability wasn't tested in HSE06.", "The values leave out spin–orbit coupling.", "The remaining notes are on the crystal's structure and ground state.", "In a wide-gap oxide of Ti, V, Nb, Ta, Mo or W, the gap in r²SCAN is typically 0 to 15% below the measured edge of absorption, by our tests."], "caution": "The crystal's structure or ground state is in some doubt; see the notes after the results.", "values": {"electronic_permittivity": 3.85, "refractive_index": 1.96, "principal_refractive_indices": [1.932, 1.979, 1.979], "birefringence": 0.046, "reflectance_below_the_gap": 0.106, "electronic_polarisability_Å3_per_formula_unit": 33.0, "electronic_permittivity_tensor": [[3.91, 0, 0], [0, 3.91, 0], [0, 0, 3.73]], "born_charges_e": [{"site": "Ca", "mean": 2.47, "tensor": [[2.58, 0, 0], [0, 2.37, 0.25], [0, 0.36, 2.45]]}, {"site": "Ta1", "mean": 7.25, "tensor": [[6.89, 0, 0], [0, 6.89, 0], [0, 0, 7.97]]}, {"site": "Ta2", "mean": 7.48, "tensor": [[6.31, 0, 0], [0, 9.3, -0.06], [0, -0.34, 6.82]]}, {"site": "O1", "mean": -2.91, "tensor": [[-2.45, -1.9, -0.23], [-1.9, -4.64, 0.13], [-0.26, 0.15, -1.65]]}, {"site": "O2", "mean": -2.85, "tensor": [[-2.7, 0.77, 1.34], [0.77, -1.81, -0.77], [1.41, -0.81, -4.03]]}, {"site": "F", "mean": -1.26, "tensor": [[-1.46, 0, 0], [0, -1.46, 0], [0, 0, -0.85]]}]}, "structure": {"cell": {"a": 7.422, "c": 17.81}, "sites": [["Ca", "9d", 0.5, 0, 0.5], ["Ta", "3b", 0, 0, 0.5], ["Ta", "9e", 0.5, 0, 0], ["O", "18h", 0.1236, 0.8764, 0.6913], ["O", "18h", 0.1302, 0.8698, 0.4415], ["F", "6c", 0, 0, 0.138]], "relaxed_in": "r²SCAN", "starting_structure": "a calculated one from the Materials Project"}, "ground_state": {"method": "r²SCAN", "program": "dft", "energy_above_hull_meV_per_atom": 21, "magnetic_order": "none"}, "notes_on_the_results": {"notes": ["The remaining notes are on the crystal's structure and ground state.", "Another structure of this formula, one from the Materials Project in space group P4_332, lies 18 meV per atom below the crystal."]}, "run_times": {"this_property": ["HSE06 single point (21 atoms, 2×2×2 k-mesh): 14 s on 16 vCPUs (Intel Xeon).", "HSE06 DFPT permittivity and Born charges with their ground state (21 atoms, 2×2×2 k-mesh, further k-points of its own for the field's response): 92 s on 16 vCPUs (Intel Xeon).", "Together these used 28 vCPU-minutes."]}}